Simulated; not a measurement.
{"fragment": "CH3N(C)CHC", "formula": "C4H4N", "face": "Ni(111)", "about": "Part of a network of reactions for the thermal atomic layer deposition of Ni on itself. The slab was cut from the crystal at rev-vdW-DF2's lattice (a = 3.497 Å), and is 6.1 Å thick, with its lowest 50% of atoms held. It's a magnet in rev-vdW-DF2, with up to 0.7 μB on an atom, and the learned potentials that proposed its structures take no spin. In rev-vdW-DF2's tests of this slab with Cl, CO and an adatom, a finer k-mesh than the energies' moved an energy of adsorption by up to 0.01 eV (0.8%), a wider cell (where the site was the same) by 0.007 eV (0.4%), and more held layers by 0.01 eV (0.6%), where the percentages are of those energies' mean size. r²SCAN+rVV10 makes the clean slab a stronger magnet than rev-vdW-DF2 does (0.81 μB an atom against 0.65), and can stand apart on it: counted from CH₄ and H₂, it puts a C atom 0.48 eV higher, against at most 0.13 on the pure metals without spin.", "method": "Plane-wave PAW DFT. rev-vdW-DF2 made the structures and vibrations, from starts that learned potentials proposed, and r²SCAN+rVV10, optB88-vdW and RPBE are single points on those structures. optB88-vdW is close kin to rev-vdW-DF2, so their agreement shows little, and RPBE has no dispersion, so it binds large fragments too weakly. A star marks what is adsorbed. Each fragment is alone in its cell on a clean face, where a film that grows is crowded and rough. Energies are electronic, with no zero-point energy unless they say so. The slab is Ni64, with its lowest 32 atoms held, in a cell of 0.85 nm² by 25 Å, with a dipole correction. Its k-mesh is 2×2 shifted for structures and 3×3 shifted for energies, which are extrapolated from a Gaussian smearing of 0.2 eV. Each energy had a search for lower electronic states. rev-vdW-DF2's also tested for a magnet, and the other methods have spin only where it found one. Free molecules and solids were relaxed in rev-vdW-DF2 too, in cells and meshes of their own, and each method has one cutoff for them and the slab. Atoms count as bonded within 1.22 times the sum of their covalent radii plus 0.1 Å, and hollows of different stacking aren't told apart. Wavenumbers are with the slab held still, so by the reduced mass the stretch of a bond to one of its atoms is too low, by up to about half where that atom is much the lighter.", "search": "The learned potential PET-MAD relaxed 112 starts, which were made by docking it at random sites. It then tried 96 changes to the lowest. Another learned potential relaxed 144 more starts. DFT relaxed 4 of the proposed structures.", "known_errors": ["Against 9 binding energies of H, O and small molecules on Ru, Rh and Ir, derived from measurements, the mean absolute error was 0.33 eV (29% of the mean size) in rev-vdW-DF2, 0.49 (43%) in r²SCAN+rVV10, 0.33 (29%) in optB88-vdW and 0.29 (25%) in RPBE. In rev-vdW-DF2, all of them were too strong. RPBE's error is mostly that of NH₃ and two alkanes, which it binds too weakly or not at all. In rev-vdW-DF2, 7 differences between them of over 0.2 eV (0.61 on average) were 25% off, and 100% had the right sign. So rev-vdW-DF2 missed our pass mark (0.2 eV and 25%, with differences under 50% off and 85% right in sign). Trends between faces are barely tested. No measured case had a halogen, a precursor or a large ligand, or was on Mo or a compound.", "A random 75 early fragments were searched again, about three times as hard and from another seed. In rev-vdW-DF2 that found a state over 0.1 eV lower (3% of a mean formation energy) in 6 of them, by at most 0.8 eV. The larger ones among them had had about 50 to 65 starts on PET-MAD, where later ones have 112."], "first_starts_that_became_something_else_on_PET-MAD": {"CH3N(C)CCH*": 1, "cyclo[CCCHN(CH3)]*": 1, "CH3NC* + CHC*": 1}, "formation_energy_eV": {"reaction": "4 CH4(g) + NH3(g) → CH3N(C)CHC* + 7.5 H2(g)", "rev-vdW-DF2": 4.72, "r²SCAN+rVV10": 5.54, "optB88-vdW": 4.76, "RPBE": 6.41, "range": "1.69 eV, 32% of their mean size (0.82 eV without RPBE)", "signs": "agree"}, "in_rev-vdW-DF2": {"bonded": "C to 3 Ni (×2)", "bonds_to_the_slab_Å": {"C1–Ni(s)": [1.89, 1.89, 1.89], "C5–Ni(s)": [1.85, 1.87, 1.88]}, "own_bonds_Å": {"C1–C2": 1.39, "C2–H3": 1.09, "C2–N4": 1.38, "N4–C5": 1.38, "N4–C6": 1.46, "C6–H7": 1.1, "C6–H8": 1.1, "C6–H9": 1.1}, "bader_charge_e": -0.65, "bader_charges_e": {"C1": -0.44, "C2": 0.4, "H3": 0.07, "N4": -1.12, "C5": 0.0, "C6": 0.33, "H7": 0.03, "H8": 0.06, "H9": 0.03}, "work_function_eV": {"clean": 5.33, "with_it": 4.05}, "d_band_centre_of_the_bonded_atoms_when_clean_eV": -1.46, "moment_of_the_cell_μB": {"clean": 41.45, "with_it": 39.14}, "largest_move_of_a_slab_atom_Å": 0.14, "wavenumbers_cm-1": "19 85 167 174 293 300 376 402 493 498 588 688 718 960 1027 1091 1142 1228 1259 1377 1422 1432 1451 2950 3014 3056 3073", "poses_and_their_eV_above_it_on_the_structures_mesh": [["C to 3 Ni (×2)", 0.0], ["C to 3 Ni (×2)", 0.07], ["C to 3 Ni (×2)", 0.11], ["C to 3 Ni (×2); C to 1 Ni", 0.45]], "structure_Å": "C1 0.00 0.00 1.27; C2 0.01 -0.64 2.51; H3 0.01 -0.15 3.49; N4 0.00 -2.01 2.48; C5 0.00 -2.57 1.22; C6 0.01 -2.84 3.69; H7 -0.89 -2.62 4.30; H8 -0.01 -3.89 3.38; H9 0.91 -2.64 4.28; Ni(s) 0.00 -1.28 -0.11; Ni(s) -1.24 0.86 0.13; Ni(s) 1.24 0.86 0.13; Ni(s) -1.24 -3.45 0.12; Ni(s) 1.24 -3.46 0.12"}, "run_times": ["a search for a fragment's poses with the learned potential PET-MAD (73 atoms): 484 s on 16 vCPUs (AMD EPYC).", "relaxations with a learned potential, and not DFT (73 atoms): 20 s on one shared H100.", "rev-vdW-DF2 relaxation of a slab, 5 runs (64 to 73 atoms): 78 to 835 s each on 16 vCPUs (AMD EPYC, Intel Xeon).", "rev-vdW-DF2 single point on a slab, with a search for lower electronic states, 3 runs (64 to 73 atoms): 123 to 239 s each on 16 vCPUs (AMD EPYC, Intel Xeon).", "r²SCAN+rVV10 single point on a slab, with a search for lower electronic states, 2 runs (64 to 73 atoms): 859 to 1,130 s each on 16 vCPUs (AMD EPYC, Intel Xeon).", "optB88-vdW single point on a slab, with a search for lower electronic states, 2 runs (64 to 73 atoms): 250 to 463 s each on 16 vCPUs (Intel Xeon).", "RPBE single point on a slab, with a search for lower electronic states, 2 runs (64 to 73 atoms): 174 to 187 s each on 16 vCPUs (AMD EPYC, Intel Xeon).", "rev-vdW-DF2 force constants of an adsorbate by finite differences in the DFT code, 2 runs (73 atoms): 567 to 715 s each on 16 vCPUs (AMD EPYC)."]}